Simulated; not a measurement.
{"formula": "K2ReS4", "space_group": "P2_1/m", "property": "band gap", "method": {"name": "HSE06, without phonons or spin–orbit coupling", "program": "dft", "known_error": "In our one test on a magnet of a 4d or 5d metal HSE06's gap was about 2 eV wider than the measured one, and in 44 magnetic insulators of 3d metals it missed by 0.7 eV on average."}, "notes": ["The least direct gap is taken within one spin.", "HSE06's band edges were sought on its k-mesh, at points where the ground state's bands lie at or near their edges, and where its own levels pointed to a narrower gap. So a place that symmetry doesn't fix is usually taken from those bands, and is only rough.", "HSE06 with spin–orbit coupling isn't set up here for magnets.", "Spin–orbit coupling, which is left out, may change this gap.", "An atomic sphere holds only a third to three quarters of a 4d or 5d ion's spin.", "Coordinates of k are in the reciprocal axes of the conventional cell.", "The remaining notes are on the crystal's structure and ground state.", "The magnetic orders were compared without spin–orbit coupling, which is strong on Re, and can change which is lowest.", "r²SCAN+rVV10 can give a metal moments that are too large, or that the real one lacks, and can choose the wrong order."], "caution": "Some of these results are doubtful; see the notes after them.", "structure": {"cell": {"a": 6.485, "b": 6.701, "c": 9.249, "beta": 110.4}, "sites": [["K", "2e", 0.1452, 0.25, 0.3947], ["K", "2e", 0.2963, 0.25, 0.9817], ["Re", "2e", 0.6741, 0.25, 0.7722], ["S", "2e", 0.827, 0.25, 0.0244], ["S", "2e", 0.918, 0.25, 0.6593], ["S", "4f", 0.4632, 0.5086, 0.7012]], "relaxed_in": "r²SCAN+rVV10", "starting_structure": "a calculated one from the Alexandria database"}, "values": {"band_gap_eV": 0.56, "gap_type": "indirect", "valence_top_at": "near k = (0.33, 0.33, −0.17)", "conduction_bottom_at": "zone-boundary point k = (0.5, 0, −0.5)", "least_direct_gap_eV": 0.64, "least_direct_gap_at": "zone-boundary point k = (0.5, 0, −0.5)", "band_gap_with_spin_orbit_eV": null, "sizes_of_the_largest_moments_within_atomic_spheres_μB": {"Re": 0.46}}, "ground_state": {"method": "r²SCAN+rVV10", "program": "dft", "energy_above_hull_meV_per_atom": 43, "band_gap_eV": 0.0, "band_gap_with_spin_orbit_eV": 0.0, "magnetic_order": "ferromagnetic"}, "notes_on_the_results": {"notes": ["Both edges belong to the majority spin.", "HSE06's state is the lower of two that were found with the d or f orbitals filled differently, by 4 meV per atom.", "HSE06 can hold up moments and open a false gap in a compound of a 4d or 5d metal that is really a metal, as many ruthenates and molybdates are.", "The structure was relaxed as a metal's, since r²SCAN+rVV10 leaves it no gap."]}, "run_times": {"this_property": ["HSE06 single point with band energies (14 atoms, 36 k-points, bands at 14 k-points, spin-polarised): 46 s on 16 vCPUs (AMD EPYC).", "HSE06 single point with band energies, 2 runs (14 atoms, 36 k-points, spin-polarised): 29 s (bands at 7 k-points) and 36 s (bands at 14 k-points) on 32 vCPUs (AMD EPYC).", "PBEsol+U single point (14 atoms, 12 k-points, spin-polarised): 26 s on 4 vCPUs (Intel Xeon).", "PBEsol+U search for the lowest filling of the orbitals (14 atoms, 12 k-points, spin-polarised, light settings): 8.7 min on 4 vCPUs (Intel Xeon).", "PBEsol+U single point (14 atoms, 12 k-points, spin-polarised): 8 s on 4 vCPUs (AMD EPYC).", "Together these used 84 vCPU-minutes."]}}